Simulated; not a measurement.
{"formula": "FeNi", "space_group": "P-6m2", "property": "optical response and colour of a metal", "method": {"name": "r²SCAN", "program": "dft", "known_error": "In our tests on 21 metals, its reflectance near 633 nm missed the measured one by 4 percentage points in the median, but by 19 to 28 in copper, TiN and AuAl₂, and in an earlier test by 38 in VN."}, "notes": ["The spectrum is that of independent particles, without local fields or spin–orbit coupling. The free electrons' damping isn't calculated, but taken as 0.1 eV. The transitions between bands are smeared by 0.1 eV, and their lifetimes, which would smooth peaks and dips, are left out.", "A reflectance is a flat surface's at normal incidence, and the colour is that of its mirror reflection in daylight. They and ε are means over polarisations. The film is free-standing and has that mean ε, and the sunlight is AM1.5G. The sphere is far smaller than the wavelength, and a value for a range is a mean over photon energy. The dip is the lowest clear local minimum from 390 to 750 nm, and its place is only rough.", "These are the figures of the magnetic order that is given, and can change much with that order. The plasma energy and colour can be far off if the moments are false.", "The lowest plasmon is taken as the first energy at which ε₁ rises through zero with an ε₂ under 2, or under 5 if that zero is sharp. The strongest peak of energy loss can lie far higher. Over 8 eV ε₁ often grazes zero, so the plasmon can be many eV wide, and another zero could have counted. Its energy hasn't been tested against measurement.", "The remaining notes are on the crystal's structure and ground state.", "r²SCAN puts the magnetic metals Cr, Fe and Co too low in energy beside many of their compounds, so one that has been made can seem unstable, most of all where that element is among its competing phases.", "r²SCAN can give a metal moments that are too large, or that the real one lacks, and can choose the wrong order."], "caution": "The crystal's structure or ground state is in some doubt; see the notes after the results.", "values": {"unscreened_plasma_energy_of_free_electrons_eV": 6.48, "least_unscreened_plasma_energy_over_polarisations_eV": 5.69, "polarisation_of_plasmon_and_onset": "across c", "lowest_plasmon_eV": 10.02, "interband_onset_eV": null, "reflectance_percent": {"450 nm": 61, "550 nm": 55, "633 nm": 62, "650 nm": 64}, "permittivity_at_633_nm": {"ε1": -7.9, "ε2": 20}, "dip_in_reflectance": {"wavelength_nm": 540, "reflectance_percent": 55}, "interband_ε2": {"0.5 eV": 34, "0.75 eV": 40, "1 eV": 30, "1.25 eV": 33, "1.5 eV": 34, "2 eV": 19, "3 eV": 17, "5 eV": 6.2}, "plasmonic_quality_−ε1/ε2_at_633_nm": 0.39, "colour_CIELAB": {"L*": 80, "a*": 4, "b*": -3, "C*": 5}, "sunlight_absorbed_by_an_opaque_piece_percent": 34, "daylight_through_a_10_nm_film_percent": 21, "width_of_hyperbolic_range_eV": 0.0, "absorption_of_a_small_sphere_in_water_um2_per_um3": {"400 to 700 nm": 13, "700 to 1350 nm": 4.1}, "mean_interband_ε2_from_800_to_2500_nm": 34}, "structure": {"cell": {"a": 2.496, "c": 4.124}, "sites": [["Fe", "1a", 0, 0, 0], ["Ni", "1d", "1/3", "2/3", 0.5]], "relaxed_in": "r²SCAN", "starting_structure": "a calculated one from the Alexandria database"}, "ground_state": {"method": "r²SCAN", "program": "dft", "energy_above_hull_meV_per_atom": 122, "magnetic_order": "ferromagnetic"}, "notes_on_the_results": {"notes": ["The free electrons' plasma energy is 6.48 eV (6.8 across c and 5.7 along c). The plasmon is given for light polarised across c, where the crystal conducts best. With the transitions between bands, the lowest plasmon lies at 10.02 eV, where that polarisation's ε₁ rises through zero and ε₂, with the free electrons' part, is 1.7. By axis, the lowest plasmons are: none under 8 eV across c and 6.97 eV (a zero at 1.19 eV is too damped) along c.", "Up to 8 eV, the mean ε₂ of the transitions between bands has local peaks of 40 at 0.8 eV, 35 at 1.4 eV and 4.2 at 7.3 eV. For light polarised across c, the ε₂ of the transitions between bands is already over 1 at 0.3 eV, the lowest energy that is looked at, so no onset is given. A clear window, in which it stays under 1 just above the plasmon, is looked for only where the plasmon lies under 5 eV.", "At 633 nm, depending on the polarisation, it reflects 64% across c and 60% along c, a contrast of 3 points by the unrounded values.", "The absorption of a small sphere of it in water has no strong, clear peak between 0.5 and 5 eV, but rises to 86 μm² per μm³ by 5 eV. The sphere's plasmon needs ε₁ near −3.5 and a small ε₂.", "From 1.19 eV to 1.51 eV, ε₁ is negative for one polarisation and positive for another, and that is the widest of several such stretches. But to count as hyperbolic it has to be larger in size than ε₂ in both, and no such range is 0.05 eV wide. Within that stretch it comes nearest at 1.36 eV, where ε is −15 + 40i across c and 7.0 + 30i along c.", "The remaining notes are on the crystal's structure and ground state.", "The crystal lies 122 meV per atom above another structure of this formula, a measured one (COD 9010017) in space group P4/mmm."]}, "run_times": {"this_property": ["r²SCAN single point with independent-particle optics (2 atoms, 10,816 k-points, 39 bands, k·p interpolation between the k-points, spin-polarised): 4.5 min on 4 vCPUs (Intel Xeon)."]}}